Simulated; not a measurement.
{"formula": "NaNb4(PO4)6", "space_group": "R-3", "property": "Bader charges", "method": {"name": "r²SCAN, with Bader's analysis of the density", "program": "our DFT code", "known_error": "In our tests on over 100 crystals, our DFT code's and VASP's mean charges of an element differed by 0.01 e in the median, and by about 0.3 e at most, in perchlorates, where our DFT code's match a calculation with all the electrons."}, "notes": ["Sites are numbered by element in the order of the structure's list, and are given only where an element's atoms differ by 0.05 e or more.", "A Bader charge is not an oxidation state: in a salt it's usually smaller, and in an alloy it also counts how the atoms share the space.", "Our own script averages the atoms' charges, and gives any maximum of the density on a bond between two like atoms of a non-metal or metalloid to those atoms.", "The remaining notes are on the crystal's structure and ground state.", "r²SCAN can choose the wrong magnetic order, or give one to a crystal that really has none."], "caution": "The crystal's structure or ground state is in some doubt; see the notes after the results.", "structure": {"cell": {"a": 8.791, "c": 22.03}, "sites": [["Na", "3a", 0, 0, 0], ["Nb", "6c", 0, 0, 0.1443], ["Nb", "6c", 0, 0, 0.359], ["P", "18f", 0.003, 0.2886, 0.7495], ["O", "18f", 0.0132, 0.8129, 0.1923], ["O", "18f", 0.0291, 0.1984, 0.6943], ["O", "18f", 0.0201, 0.8283, 0.9142], ["O", "18f", 0.0341, 0.2027, 0.409]], "relaxed_in": "r²SCAN", "starting_structure": "a calculated one from the Materials Project"}, "values": {"mean_charges_e": {"Na": 0.91, "Nb": 2.76, "P": 3.91, "O": -1.48}, "charges_of_unlike_sites_e": {"Nb1": 2.68, "Nb2": 2.85, "O1": -1.47, "O2": -1.48, "O3": -1.5, "O4": -1.45}, "mean_basin_volumes_Å3": {"Na": 9.6, "Nb": 9.9, "P": 2.8, "O": 16.6}}, "ground_state": {"method": "r²SCAN", "program": "our DFT code", "energy_above_hull_meV_per_atom": 13, "magnetic_order": "ferromagnetic"}, "notes_on_the_results": {"notes": ["The basins leave out 5% of the cell, where the density is under 0.001 electrons per bohr³.", "The remaining notes are on the crystal's structure and ground state.", "A distortion to a lower symmetry strains the crystal by up to 0.5% and shifts atoms by up to 0.09 Å, which is averaged out in the structure that is given.", "Without a U, the gap in r²SCAN of a compound with moments on an open d shell can be several times too narrow."]}, "run_times": {"this_property": ["Our DFT code, r²SCAN single point with Bader charges (35 atoms, 108 k-points, spin-polarised): 4.1 min on 16 vCPUs (Intel Xeon)."]}}